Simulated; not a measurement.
{"formula": "ThB2C", "space_group": "R-3m", "property": "optical response and colour of a metal", "method": {"name": "r²SCAN", "program": "dft", "known_error": "In our tests on 21 metals, its reflectance near 633 nm missed the measured one by 4 percentage points in the median, but by 19 to 28 in copper, TiN and AuAl₂, and in an earlier test by 38 in VN."}, "notes": ["The spectrum is that of independent particles, without local fields or spin–orbit coupling. The free electrons' damping isn't calculated, but taken as 0.1 eV. The transitions between bands are smeared by 0.1 eV, and their lifetimes, which would smooth peaks and dips, are left out.", "A reflectance is a flat surface's at normal incidence, and the colour is that of its mirror reflection in daylight. They and ε are means over polarisations. The film is free-standing and has that mean ε, and the sunlight is AM1.5G. The sphere is far smaller than the wavelength, and a value for a range is a mean over photon energy. The dip is the lowest clear local minimum from 390 to 750 nm, and its place is only rough.", "The lowest plasmon is taken as the first energy at which ε₁ rises through zero with an ε₂ under 2, or under 5 if that zero is sharp. The strongest peak of energy loss can lie far higher. Over 8 eV ε₁ often grazes zero, so the plasmon can be many eV wide, and another zero could have counted. Its energy hasn't been tested against measurement."], "structure": {"cell": {"a": 6.7, "c": 11.484}, "sites": [["Th", "3a", 0, 0, 0], ["Th", "6c", 0, 0, 0.3157], ["B", "18g", 0.2767, 0, 0.5], ["C", "9d", 0.5, 0, 0.5]], "relaxed_in": "r²SCAN", "starting_structure": "a calculated one from the Materials Project"}, "values": {"unscreened_plasma_energy_of_free_electrons_eV": 3.91, "least_unscreened_plasma_energy_over_polarisations_eV": 3.47, "polarisation_of_plasmon_and_onset": "across c", "lowest_plasmon_eV": 17.0, "interband_onset_eV": null, "reflectance_percent": {"450 nm": 45, "550 nm": 48, "633 nm": 48, "650 nm": 47}, "permittivity_at_633_nm": {"ε1": 7.5, "ε2": 18}, "dip_in_reflectance": {"wavelength_nm": 740, "reflectance_percent": 43}, "interband_ε2": {"0.5 eV": 12, "0.75 eV": 14, "1 eV": 14, "1.25 eV": 20, "1.5 eV": 16, "2 eV": 18, "3 eV": 12, "5 eV": 8.5}, "colour_CIELAB": {"L*": 75, "a*": -2, "b*": 3, "C*": 3}, "sunlight_absorbed_by_an_opaque_piece_percent": 52, "daylight_through_a_10_nm_film_percent": 26, "width_of_hyperbolic_range_eV": 0.0, "absorption_of_a_small_sphere_in_water_um2_per_um3": {"400 to 700 nm": 14, "700 to 1350 nm": 5.7}, "mean_interband_ε2_from_800_to_2500_nm": 16}, "ground_state": {"method": "r²SCAN", "program": "dft", "energy_above_hull_meV_per_atom": 0, "magnetic_order": "none"}, "notes_on_the_results": {"notes": ["The free electrons' plasma energy is 3.91 eV (4.1 across c and 3.5 along c). The plasmon is given for light polarised across c, where the crystal conducts best. That polarisation's ε₁ first rises through zero at 0.85 eV, but with an ε₂ of 20 that is too damped to count as a plasmon. The lowest zero that is sharp, or has little loss, is the plasmon at 17.00 eV.", "Up to 8 eV, the mean ε₂ of the transitions between bands has local peaks of 21 at 1.3 eV and 18 at 2.0 eV. For light polarised across c, the ε₂ of the transitions between bands is already over 1 at 0.3 eV, the lowest energy that is looked at, so no onset is given. A clear window, in which it stays under 1 just above the plasmon, is looked for only where the plasmon lies under 5 eV.", "At 633 nm, depending on the polarisation, it reflects 50% across c and 44% along c, a contrast of 5 points by the unrounded values.", "The absorption of a small sphere of it in water has no strong, clear peak between 0.5 and 5 eV, but rises to 45 μm² per μm³ by 5 eV. The sphere's plasmon needs ε₁ near −3.5 and a small ε₂.", "From 3.22 eV to 4.12 eV, ε₁ is negative for one polarisation and positive for another, and that is the widest of several such stretches. But to count as hyperbolic it has to be larger in size than ε₂ in both, and no such range is 0.05 eV wide. Within that stretch it comes nearest at 3.48 eV, where ε is −1.5 + 11i across c and 3.8 + 7.3i along c."]}, "run_times": {"this_property": ["r²SCAN single point with independent-particle optics (12 atoms, 500 k-points, 84 empty bands): 31 min on 16 vCPUs (AMD EPYC)."]}}